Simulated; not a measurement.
{"formula": "CoPd", "space_group": "Cmcm", "property": "surface energy and work function", "of": {"face": "(0 0 1)", "termination": "CoPd, with CoPd at 2.02 Å beneath it as cut"}, "method": {"name": "r²SCAN on a slab", "program": "dft", "known_error": "In our r²SCAN tests on four faces of Fe and Ni, work functions were 0.25 to 1.0 eV too low, and Fe's mean surface energy matched measurement; other magnets' are untested."}, "notes": ["The slab was started in the crystal's magnetic order, and no other was tried at the face.", "The surface stress is rough: in our test on one face of a metal, it went from 0.8 to 1.9 N/m with the mesh and the thickness.", "The moments are sizes, for each element's outermost atoms, however deep those lie. Each is within a sphere whose radius is about 0.4 of its atom's shortest bond, so a change in that bond at the face changes the value by that alone.", "The cut breaks 30.8 Co–Pd (2.64 Å), 15.4 Pd–Pd (2.86 Å) and 7.7 Co–Co (2.37 Å) bonds per nm², for the two new faces together.", "The slab is bare and stoichiometric. A learned potential (PET-OMat) chose its cut and starting positions, from which r²SCAN relaxed it. A reconstruction may have been missed, and no other thickness was tried.", "The remaining notes are on the crystal's structure and ground state.", "r²SCAN puts the magnetic metals Cr, Fe and Co too low in energy beside many of their compounds, so one that has been made can seem unstable, most of all where that element is among its competing phases.", "r²SCAN can give a metal moments that are too large, or that the real one lacks, and can choose the wrong order."], "values": {"surface_energy_J_per_m2": 1.84, "work_function_eV": 4.67, "tensile_surface_stress_averaged_over_directions_N_per_m": 1.1, "outer_atoms_move_out_from_slab_middle_A": {"Co": -0.01, "Pd": -0.06}, "moment_within_spheres_of_topmost_atoms_μB": {"Co": 2.16, "Pd": 0.26}, "their_moment_within_spheres_in_the_crystal_μB": {"Co": 2.2, "Pd": 0.32}}, "structure": {"cell": {"a": 2.652, "b": 9.784, "c": 4.045}, "sites": [["Co", "4c", 0, 0.0635, 0.25], ["Pd", "4c", 0, 0.3282, 0.25]], "relaxed_in": "r²SCAN", "starting_structure": "a calculated one from the Alexandria database", "slab": {"atoms": 12, "thickness_A": 12.1, "surface_cell": {"a": 2.65, "b": 5.07, "gamma": 105.2}}}, "ground_state": {"method": "r²SCAN", "program": "dft", "energy_above_hull_meV_per_atom": 50, "magnetic_order": "ferromagnetic"}, "run_times": {"this_property": ["The learned potential PET-OMat, first guess at the structure, which DFT may not use (4 atoms): 7 s on 4 vCPUs (Intel Xeon).", "The learned potential PET-OMat, screening and relaxations of candidate slabs, 4 runs (at most 96 atoms): from 21 s (1 face) to 81 s (13 faces) on 16 vCPUs (AMD EPYC), summing to 2.6 min.", "r²SCAN relaxation in a fixed cell, 3 runs (spin-polarised, cell with vacuum): from 17 s (12 atoms, 126 k-points, 4 steps) to 74 s (16 atoms, 84 k-points, 9 steps) on 16 vCPUs (AMD EPYC), summing to 2.2 min.", "r²SCAN single point, 6 runs (spin-polarised): from 17 s (4 atoms, 3,927 k-points) to 2.0 min (16 atoms, 189 k-points, cell with vacuum) on 16 vCPUs (AMD EPYC), summing to 4.5 min.", "Together these used 2.5 vCPU-hours.", "These runs were for 3 cuts of its faces together."]}}